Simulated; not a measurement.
{"material": "La₀.₅Bi₀.₅Sc₀.₅In₀.₅O₃/Ba₀.₅Ca₀.₅Hf₀.₅Sn₀.₅O₃ on Ba₀.₅Ca₀.₅Hf₀.₅Sn₀.₅O₃(001)", "family": "junctions of perovskite oxides", "design": {"substrate": "Ba0.5Ca0.5Hf0.5Sn0.5O3", "face": "001", "first": "La0.5Bi0.5Sc0.5In0.5O3", "second": "Ba0.5Ca0.5Hf0.5Sn0.5O3"}, "junction": "La₀.₅Bi₀.₅Sc₀.₅In₀.₅O₃/Ba₀.₅Ca₀.₅Hf₀.₅Sn₀.₅O₃ on Ba₀.₅Ca₀.₅Hf₀.₅Sn₀.₅O₃(001)", "structure": "perovskite", "substrate": "Ba₀.₅Ca₀.₅Hf₀.₅Sn₀.₅O₃", "face": "(001)", "method": {"program": "dft", "version": "0.2.0 for most permittivities and relaxations of superlattices", "settings": "PAW at 520 eV. Each layer is relaxed in r²SCAN as a strained bulk crystal. Its band edges are those of a dielectric-dependent hybrid, which is PBE0 with its share of exact exchange set once to the inverse of the layer's electronic permittivity in r²SCAN. r²SCAN adds the shifts from a finer k-mesh and from spin–orbit coupling. The potentials at the atoms of an r²SCAN superlattice line up the two layers, whose middles are held while the interfaces relax, and the barriers are the mean of its two interfaces'."}, "check_against_measurements": {"summary": "The barrier for holes was compared with five measured junctions (Schafranek et al., 2011; Treske et al., 2015; Baniecki et al., 2017; Kim et al., 2019; Hoffmann et al., 2026), which are too few for a verdict. Two of the five are photoemission values that their authors think 0.3 and 0.4 eV too small, and two more junctions were left out since laboratories disagree. Its mean error was 0.58 eV in a value, more than the measured values' mean size of 0.34 eV, and 0.43 eV in a change between two junctions, which beats predicting no change (0.73 eV) only through one of the five. Two barriers calculated as 1.1 eV were measured as 0.16 and 0.30 eV, and one calculated as −0.54 eV as 0.15 eV. HSE06, which hadn't been chosen beforehand, did better on the same five, with 0.37 eV in a value and 0.16 eV in a change. The barrier for electrons did worse than predicting no change, with a mean error of 1.2 eV on six junctions, whose values were derived from valence offsets and gaps, or from tunnelling fits that their authors call underestimates (Kim et al., 2017 and 2019; Cho et al., 2021). Alloys and the gaps are unchecked.", "properties": {"barrier for holes": {"bar": "missed, with too few cases, an error in a change of 0.43 eV, against a bar of 0.35 and 0.73 for predicting no change, and an error in a value of 0.58 eV, against a bar of 0.17", "least_change_taken_as_resolved": "0.75 eV"}}, "failed": {"barrier for electrons": "an error in a change of 0.83 eV, against a bar of 0.13 and 0.27 for predicting no change"}}, "warnings": "An alloy is one small ordered cell, the interfaces are undoped, and the atoms don't vibrate. Whether a layer could be grown, or would relax its strain, separate or take another structure, is untested. Each bulk layer keeps a centre of inversion, so a ferroelectric is calculated unpolarised. The superlattice's free planes can polarise. In five junctions with a titanate, barring their moves in the plane changed the r²SCAN line-up by up to 0.05 eV. Relaxed in the DFT code's r²SCAN, eleven alloys' lattice constants lay from 0.1% below to 0.8% above the interpolated ones, so an alloy's strains can be out by that much. Two B cations in equal amounts are in rock-salt order, whose gap may be far from a random alloy's. The layers share an AO plane at one interface and a BO₂ plane at the other, and the barriers are the mean of the two. Those planes leave no charge even where the cations' valences differ, so any electron gas is left out.", "definitions": "The barrier for electrons is the second layer's conduction edge less the first's, and that for holes is the first's valence edge less the second's. Of the four methods, the last is the result, and the only one that the check against measurements speaks of. The substrate only sets the lattice in the plane. Strain is positive under tension, against a lattice that in an alloy is interpolated linearly between calculated ones.", "barriers_from_the_first_layer_into_the_second_eV": {"r²SCAN": {"electrons": 0.262, "holes": 0.961}, "HSE06": {"electrons": 0.255, "holes": 1.222}, "dielectric-dependent hybrid": {"electrons": 0.397, "holes": 1.481}, "that hybrid with spin–orbit coupling": {"electrons": 1.067, "holes": 1.479}}, "calculated_alignment": "straddling (type I)", "layers": [{"material": "La₀.₅Bi₀.₅Sc₀.₅In₀.₅O₃", "is_an_ordered_model_of_an_alloy": true, "strains_along_the_cell_vectors_in_the_plane_percent": [-0.33, -0.33], "principal_strains_in_the_plane_percent": [-0.33, -0.33], "strain_along_the_growth_percent": 0.5, "mean_bonds_A": {"In–O": 2.173, "Sc–O": 2.111}, "mean_B_O_B_angles_degrees": {"in the plane": 144.1, "across the plane": 144.0}, "electronic_permittivity_r2scan": 5.17, "share_of_exact_exchange": 0.193, "orbitals_of_the_edges_r2scan": {"valence": {"O 2p": 0.81, "In 4d": 0.005, "La 5p": 0.006, "La 5d": 0.013, "La 4f": 0.005, "Bi 6s": 0.142, "Bi 6p": 0.014}, "conduction": {"O 2s": 0.068, "O 2p": 0.145, "In 5p": 0.029, "Sc 3d": 0.096, "La 5d": 0.047, "La 4f": 0.01, "Bi 6p": 0.594}}, "gap_eV": {"r²SCAN": 3.678, "HSE06": 4.406, "dielectric-dependent hybrid": 4.697, "that hybrid with spin–orbit coupling": 4.028}, "structure_before_relaxing_A": {"symbols": ["O", "O", "O", "O", "O", "O", "O", "O", "O", "O", "O", "O", "In", "Sc", "Sc", "In", "La", "Bi", "La", "Bi"], "cell": [[5.746, 0.0, 0.0], [0.0, 5.746, 0.0], [0.0, 0.0, 8.169165]], "positions": [[1.29285, 1.58015, -0.204228], [4.16585, 1.29285, 0.204228], [1.58015, 4.45315, -0.204228], [4.45315, 4.16585, 0.204228], [0.287302, 0.0, 2.042291], [2.585698, 2.873, 2.042291], [1.29285, 1.58015, 4.28881], [4.16585, 1.29285, 3.880355], [1.58015, 4.45315, 4.28881], [4.45315, 4.16585, 3.880355], [-0.287302, 0.0, 6.126874], [3.160302, 2.873, 6.126874], [0.0, 0.0, 0.0], [2.873, 2.873, 0.0], [0.0, 0.0, 4.084582], [2.873, 2.873, 4.084582], [2.873, 0.0, 2.042291], [0.0, 2.873, 2.042291], [2.873, 0.0, 6.126874], [0.0, 2.873, 6.126874]]}, "structure_after_relaxing_A": {"symbols": ["O", "O", "O", "O", "O", "O", "O", "O", "O", "O", "O", "O", "In", "Sc", "Sc", "In", "La", "Bi", "La", "Bi"], "cell": [[5.746, 0.0, 0.0], [0.0, 5.746, 0.0], [0.007422, -0.010171, 8.193646]], "positions": [[1.154368, 1.760779, 7.663637], [3.92489, 1.121434, 0.390026], [1.828533, 4.614395, 7.80362], [4.599054, 3.975051, 0.530009], [0.581641, 0.211608, 2.08178], [2.184048, 3.055591, 2.015934], [1.098775, 1.729714, 4.631117], [3.976507, 1.069329, 3.732235], [1.776915, 4.666501, 4.461411], [4.654647, 4.006116, 3.562529], [5.171781, -0.221779, 6.111865], [3.569374, 2.680238, 6.177712], [-0.0, -0.0, -0.0], [2.873, 2.873, -0.0], [0.003711, -0.005085, 4.096823], [2.876711, 2.867915, 4.096823], [2.911616, -0.246876, 2.05405], [-0.066386, 2.675011, 2.044137], [2.841807, 0.236705, 6.139596], [0.073809, 3.060818, 6.149509]]}}, {"material": "Ba₀.₅Ca₀.₅Hf₀.₅Sn₀.₅O₃", "is_an_ordered_model_of_an_alloy": true, "strains_along_the_cell_vectors_in_the_plane_percent": [0.0, 0.0], "principal_strains_in_the_plane_percent": [0.0, 0.0], "strain_along_the_growth_percent": 0.74, "mean_bonds_A": {"Hf–O": 2.079, "Sn–O": 2.068}, "mean_B_O_B_angles_degrees": {"in the plane": 159.7, "across the plane": 157.7}, "electronic_permittivity_r2scan": 4.09, "share_of_exact_exchange": 0.245, "orbitals_of_the_edges_r2scan": {"valence": {"O 2p": 0.994}, "conduction": {"O 2s": 0.125, "O 2p": 0.115, "Hf 6s": 0.016, "Hf 5d": 0.372, "Sn 5s": 0.368}}, "gap_eV": {"r²SCAN": 4.901, "HSE06": 5.884, "dielectric-dependent hybrid": 6.575, "that hybrid with spin–orbit coupling": 6.574}, "structure_before_relaxing_A": {"symbols": ["O", "O", "O", "O", "O", "O", "O", "O", "O", "O", "O", "O", "Hf", "Sn", "Sn", "Hf", "Ba", "Ca", "Ba", "Ca"], "cell": [[5.746, 0.0, 0.0], [0.0, 5.746, 0.0], [0.0, 0.0, 8.126]], "positions": [[1.29285, 1.58015, -0.203152], [4.16585, 1.29285, 0.203152], [1.58015, 4.45315, -0.203152], [4.45315, 4.16585, 0.203152], [0.287297, 0.0, 2.0315], [2.585703, 2.873, 2.0315], [1.29285, 1.58015, 4.266152], [4.16585, 1.29285, 3.859848], [1.58015, 4.45315, 4.266152], [4.45315, 4.16585, 3.859848], [-0.287297, 0.0, 6.0945], [3.160297, 2.873, 6.0945], [0.0, 0.0, 0.0], [2.873, 2.873, 0.0], [0.0, 0.0, 4.063], [2.873, 2.873, 4.063], [2.873, 0.0, 2.0315], [0.0, 2.873, 2.0315], [2.873, 0.0, 6.0945], [0.0, 2.873, 6.0945]]}, "structure_after_relaxing_A": {"symbols": ["O", "O", "O", "O", "O", "O", "O", "O", "O", "O", "O", "O", "Hf", "Sn", "Sn", "Hf", "Ba", "Ca", "Ba", "Ca"], "cell": [[5.746, 0.0, 0.0], [-0.0, 5.746, 0.0], [0.002959, 0.00283, 8.186312]], "positions": [[1.215921, 1.67226, 7.814245], [4.138619, 1.273157, -0.002154], [1.61034, 4.475673, 8.188465], [4.533038, 4.07657, 0.372067], [0.179783, 0.361053, 2.051321], [2.510931, 2.698061, 2.041816], [1.205097, 1.661426, 4.465099], [4.14787, 1.267249, 4.08551], [1.601089, 4.481581, 4.100801], [4.543862, 4.087404, 3.721212], [5.569176, -0.358223, 6.134991], [3.238028, 3.050769, 6.144496], [-0.0, -0.0, -0.0], [2.873, 2.873, -0.0], [0.00148, 0.001415, 4.093156], [2.87448, 2.874415, 4.093156], [2.9282, -0.054867, 2.046578], [0.081422, 2.790537, 2.046797], [2.820759, 0.057697, 6.139734], [-0.078463, 2.958293, 6.139515]]}}], "superlattice": {"thicknesses_A": {"Ba₀.₅Ca₀.₅Hf₀.₅Sn₀.₅O₃": 22.5, "La₀.₅Bi₀.₅Sc₀.₅In₀.₅O₃": 26.6}, "atoms_held": [1, 3, 6, 8, 11, 14, 17, 20, 23, 26, 29, 31, 34, 36, 39, 42, 45, 48, 51, 53, 56, 59, 63, 66, 70, 73, 76, 79, 82, 85, 89, 92, 95, 98, 102, 105, 108, 111, 115, 118], "structure_before_relaxing_A": {"symbols": ["O", "O", "O", "O", "O", "O", "O", "O", "O", "O", "O", "O", "O", "O", "O", "O", "O", "O", "O", "O", "O", "O", "O", "O", "O", "O", "O", "O", "O", "O", "O", "O", "O", "Hf", "Hf", "Hf", "Sn", "Sn", "Sn", "Sn", "Sn", "Hf", "Hf", "Hf", "Ba", "Ba", "Ba", "Ca", "Ca", "Ca", "Ba", "Ba", "Ca", "Ca", "Ca", "O", "O", "O", "O", "O", "O", "O", "O", "O", "O", "O", "O", "O", "O", "O", "O", "O", "O", "O", "O", "O", "O", "O", "O", "O", "O", "O", "O", "O", "O", "O", "O", "O", "O", "O", "O", "O", "O", "O", "In", "In", "In", "Sc", "Sc", "Sc", "Sc", "Sc", "Sc", "Sc", "In", "In", "In", "La", "La", "La", "Bi", "Bi", "Bi", "La", "La", "La", "La", "Bi", "Bi", "Bi"], "cell": [[5.746, 0.0, 0.0], [-0.0, 5.746, 0.0], [0.032259, -0.025273, 49.141707]], "positions": [[1.245221, 1.644157, 48.769641], [1.215921, 1.67226, 7.814245], [1.21888, 1.67509, 16.000557], [4.141578, 1.275987, 8.184158], [4.144537, 1.278817, 16.37047], [1.607381, 4.472843, 0.002153], [1.61034, 4.475673, 8.188465], [1.613299, 4.478503, 16.374777], [4.535997, 4.0794, 8.558379], [4.538956, 4.08223, 16.744691], [0.179783, 0.361053, 2.051321], [0.182742, 0.363883, 10.237633], [0.185701, 0.366713, 18.423945], [2.510931, 2.698061, 2.041816], [2.51389, 2.700891, 10.228128], [2.516849, 2.703721, 18.41444], [1.205097, 1.661426, 4.465099], [1.208056, 1.664256, 12.651411], [1.211015, 1.667086, 20.837723], [4.14787, 1.267249, 4.08551], [4.150829, 1.270079, 12.271822], [4.153788, 1.272909, 20.458134], [1.601089, 4.481581, 4.100801], [1.604048, 4.484411, 12.287113], [1.607007, 4.487241, 20.473425], [4.543862, 4.087404, 3.721212], [4.546821, 4.090234, 11.907524], [4.54978, 4.093064, 20.093836], [5.569176, 5.387777, 6.134991], [5.572135, 5.390607, 14.321303], [3.238028, 3.050769, 6.144496], [3.240987, 3.053599, 14.330808], [3.243946, 3.056429, 22.51712], [-0.0, 0.0, 0.0], [5.748959, 0.00283, 8.186312], [5.751918, 0.00566, 16.372624], [2.875959, 2.87583, 8.186312], [2.878918, 2.87866, 16.372624], [5.74748, 0.001415, 4.093156], [5.750439, 0.004245, 12.279468], [5.753398, 0.007075, 20.46578], [2.87448, 2.874415, 4.093156], [2.877439, 2.877245, 12.279468], [2.880398, 2.880075, 20.46578], [2.9282, 5.691133, 2.046578], [2.931159, 5.693963, 10.23289], [2.934118, 5.696793, 18.419202], [0.081422, 2.790537, 2.046797], [0.084381, 2.793367, 10.233109], [0.08734, 2.796197, 18.419421], [2.820759, 0.057697, 6.139734], [2.823718, 0.060527, 14.326046], [5.667537, 2.958293, 6.139515], [5.670496, 2.961123, 14.325827], [5.673455, 2.963953, 22.512139], [1.156939, 1.77619, 24.030761], [1.164361, 1.766019, 32.224407], [1.171783, 1.755848, 40.418053], [3.934883, 1.126674, 24.950796], [3.942305, 1.116503, 33.144442], [3.949727, 1.106332, 41.338088], [3.92489, 1.121434, 0.390026], [1.831104, 4.629806, 24.170744], [1.838526, 4.619635, 32.36439], [1.845948, 4.609464, 40.558036], [4.609047, 3.980291, 25.090779], [4.616469, 3.97012, 33.284425], [4.623891, 3.959949, 41.478071], [4.599054, 3.975051, 0.530009], [0.591634, 0.216848, 26.64255], [0.599056, 0.206677, 34.836196], [0.606478, 0.196506, 43.029842], [2.194041, 3.060831, 26.576704], [2.201463, 3.05066, 34.77035], [2.208885, 3.040489, 42.963996], [1.108768, 1.734954, 29.191887], [1.11619, 1.724783, 37.385533], [1.123612, 1.714612, 45.579179], [3.9865, 1.074569, 28.293005], [3.993922, 1.064398, 36.486651], [4.001344, 1.054227, 44.680297], [1.786908, 4.671741, 29.022181], [1.79433, 4.66157, 37.215827], [1.801752, 4.651399, 45.409473], [4.66464, 4.011356, 28.123299], [4.672062, 4.001185, 36.316945], [4.679484, 3.991014, 44.510591], [5.174352, 5.539632, 22.478989], [5.181774, 5.529461, 30.672635], [5.189196, 5.51929, 38.866281], [5.196618, 5.509119, 47.059927], [3.579367, 2.685478, 30.738482], [3.586789, 2.675307, 38.932128], [3.594211, 2.665136, 47.125774], [5.755993, 0.00524, 24.56077], [5.763415, -0.004931, 32.754416], [5.770837, -0.015102, 40.948062], [2.882993, 2.87824, 24.56077], [2.890415, 2.868069, 32.754416], [2.897837, 2.857898, 40.948062], [2.873, 2.873, 0.0], [5.759704, 0.000155, 28.657593], [5.767126, -0.010016, 36.851239], [5.774548, -0.020187, 45.044885], [2.886704, 2.873155, 28.657593], [2.894126, 2.862984, 36.851239], [2.901548, 2.852813, 45.044885], [2.921609, 5.504364, 26.61482], [2.929031, 5.494193, 34.808466], [2.936453, 5.484022, 43.002112], [5.689607, 2.680251, 26.604907], [5.697029, 2.67008, 34.798553], [5.704451, 2.659909, 42.992199], [2.844378, 0.252116, 22.50672], [2.8518, 0.241945, 30.700366], [2.859222, 0.231774, 38.894012], [2.866644, 0.221603, 47.087658], [0.083802, 3.066058, 30.710279], [0.091224, 3.055887, 38.903925], [0.098646, 3.045716, 47.097571]]}, "structure_after_relaxing_A": {"symbols": ["O", "O", "O", "O", "O", "O", "O", "O", "O", "O", "O", "O", "O", "O", "O", "O", "O", "O", "O", "O", "O", "O", "O", "O", "O", "O", "O", "O", "O", "O", "O", "O", "O", "Hf", "Hf", "Hf", "Sn", "Sn", "Sn", "Sn", "Sn", "Hf", "Hf", "Hf", "Ba", "Ba", "Ba", "Ca", "Ca", "Ca", "Ba", "Ba", "Ca", "Ca", "Ca", "O", "O", "O", "O", "O", "O", "O", "O", "O", "O", "O", "O", "O", "O", "O", "O", "O", "O", "O", "O", "O", "O", "O", "O", "O", "O", "O", "O", "O", "O", "O", "O", "O", "O", "O", "O", "O", "O", "O", "In", "In", "In", "Sc", "Sc", "Sc", "Sc", "Sc", "Sc", "Sc", "In", "In", "In", "La", "La", "La", "Bi", "Bi", "Bi", "La", "La", "La", "La", "Bi", "Bi", "Bi"], "cell": [[5.746, 0.0, 0.0], [0.0, 5.746, 0.0], [0.032259, -0.025273, 49.141707]], "positions": [[1.251213, 1.604376, 48.658243], [1.215921, 1.67226, 7.814245], [1.205389, 1.671076, 16.014676], [4.141578, 1.275987, 8.184158], [4.150395, 1.286887, 16.438626], [1.74651, 4.576481, -0.357056], [1.61034, 4.475673, 8.188465], [1.603673, 4.471207, 16.328545], [4.535997, 4.0794, 8.558379], [4.525002, 4.080165, 16.725332], [0.233533, 0.313823, 2.039122], [0.182742, 0.363883, 10.237633], [0.249733, 0.300176, 18.435881], [2.452696, 2.761715, 2.048618], [2.51389, 2.700891, 10.228128], [2.453798, 2.773339, 18.429597], [1.180791, 1.658932, 4.460128], [1.208056, 1.664256, 12.651411], [1.290931, 1.613659, 20.895231], [4.146134, 1.269307, 4.014221], [4.150829, 1.270079, 12.271822], [4.122416, 1.19807, 20.343609], [1.577158, 4.467447, 4.151657], [1.604048, 4.484411, 12.287113], [1.71116, 4.541308, 20.778117], [4.521933, 4.09208, 3.743766], [4.546821, 4.090234, 11.907524], [4.643573, 4.022081, 20.020896], [5.548248, 5.404218, 6.138914], [5.572135, 5.390607, 14.321303], [3.242502, 3.029548, 6.147068], [3.240987, 3.053599, 14.330808], [3.435892, 2.817325, 22.481149], [-0.013967, -0.030447, -0.011335], [5.748959, 0.00283, 8.186312], [5.749432, -0.018939, 16.376155], [2.875959, 2.87583, 8.186312], [2.862865, 2.874248, 16.381624], [5.738178, -0.010083, 4.092606], [5.750439, 0.004245, 12.279468], [5.767636, -0.007116, 20.487665], [2.854022, 2.869311, 4.078239], [2.877439, 2.877245, 12.279468], [2.958176, 2.882884, 20.494069], [2.913634, 5.652528, 2.019385], [2.931159, 5.693963, 10.23289], [2.918992, 5.66562, 18.436409], [0.066137, 2.732854, 2.183189], [0.084381, 2.793367, 10.233109], [0.048185, 2.724618, 18.33052], [2.822303, 0.059335, 6.133066], [2.823718, 0.060527, 14.326046], [5.666056, 2.969554, 6.153816], [5.670496, 2.961123, 14.325827], [5.80706, 3.097922, 22.526114], [1.204057, 1.742127, 24.006154], [1.164361, 1.766019, 32.224407], [1.177052, 1.754834, 40.416592], [3.923011, 1.084959, 24.822166], [3.942305, 1.116503, 33.144442], [3.958101, 1.109997, 41.34949], [4.050435, 1.103135, 0.047205], [1.818536, 4.618532, 24.170463], [1.838526, 4.619635, 32.36439], [1.852107, 4.610711, 40.562989], [4.629092, 3.975453, 25.036757], [4.616469, 3.97012, 33.284425], [4.631811, 3.958487, 41.476612], [4.726381, 3.945143, 0.414943], [0.597961, 0.203425, 26.636792], [0.599056, 0.206677, 34.836196], [0.609682, 0.187665, 43.031516], [2.205183, 3.07013, 26.558274], [2.201463, 3.05066, 34.77035], [2.210342, 3.033659, 42.962212], [1.119459, 1.731131, 29.194394], [1.11619, 1.724783, 37.385533], [1.130739, 1.689944, 45.604843], [3.980051, 1.067513, 28.272507], [3.993922, 1.064398, 36.486651], [3.995577, 1.028883, 44.733327], [1.790748, 4.667094, 29.012104], [1.79433, 4.66157, 37.215827], [1.807724, 4.651802, 45.389499], [4.671137, 4.013367, 28.087798], [4.672062, 4.001185, 36.316945], [4.674719, 3.990886, 44.493472], [5.249962, 5.435277, 22.446133], [5.18306, 5.530672, 30.664691], [5.189196, 5.51929, 38.866281], [5.280631, 5.450019, 47.096248], [3.584659, 2.685364, 30.731209], [3.586789, 2.675307, 38.932128], [3.569186, 2.736519, 47.09646], [5.786434, 0.022873, 24.550458], [5.763415, -0.004931, 32.754416], [5.775939, -0.013352, 40.94782], [2.848968, 2.872266, 24.508432], [2.890415, 2.868069, 32.754416], [2.899859, 2.857023, 40.947107], [2.958356, 2.878758, 0.025574], [5.764674, 0.007612, 28.64309], [5.767126, -0.010016, 36.851239], [5.797996, -0.038415, 45.034237], [2.895338, 2.871733, 28.643895], [2.894126, 2.862984, 36.851239], [2.891259, 2.84865, 45.041933], [2.931921, 5.503376, 26.584274], [2.929031, 5.494193, 34.808466], [2.946321, 5.481225, 43.012492], [5.707172, 2.720304, 26.55545], [5.697029, 2.67008, 34.798553], [5.703862, 2.668182, 42.990497], [2.852, 0.243397, 22.594595], [2.852182, 0.239884, 30.689583], [2.859222, 0.231774, 38.894012], [2.884108, 0.227853, 47.063418], [0.091927, 3.063724, 30.703003], [0.091224, 3.055887, 38.903925], [0.082579, 3.001515, 47.181869]]}}, "run_times": ["r²SCAN relaxation of a strained layer in the DFT code, 4 runs (20 atoms): 125 to 238 s each on 16 vCPUs (Intel Xeon).", "r²SCAN bands and permittivity of a strained layer in the DFT code, 2 runs (20 atoms): 167 to 232 s each on 16 vCPUs (Intel Xeon).", "r²SCAN, HSE06, dielectric-dependent hybrid and spin–orbit levels of a strained layer in the DFT code, 2 runs (20 atoms): 323 to 327 s each on 16 vCPUs (Intel Xeon).", "r²SCAN relaxation of the superlattice (120 atoms): 541 s on 16 vCPUs (Intel Xeon)."]}